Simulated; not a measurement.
{"formula": "HfPd3Au2", "space_group": "Cmmm", "property": "optical response and colour of a metal", "method": {"name": "r²SCAN", "program": "dft", "known_error": "In our tests on 21 metals, its reflectance near 633 nm missed the measured one by 4 percentage points in the median, but by 19 to 28 in copper, TiN and AuAl₂, and in an earlier test by 38 in VN."}, "notes": ["The spectrum is that of independent particles, without local fields or spin–orbit coupling. The free electrons' damping isn't calculated, but taken as 0.1 eV. The transitions between bands are smeared by 0.1 eV, and their lifetimes, which would smooth peaks and dips, are left out.", "A reflectance is a flat surface's at normal incidence, and the colour is that of its mirror reflection in daylight. They and ε are means over polarisations. The film is free-standing and has that mean ε, and the sunlight is AM1.5G. The sphere is far smaller than the wavelength, and a value for a range is a mean over photon energy. The dip is the lowest clear local minimum from 390 to 750 nm, and its place is only rough.", "r²SCAN puts the filled d bands of Au too high, so any transitions from them begin too low, in a true metal by some tenths of an eV.", "The lowest plasmon is taken as the first energy at which ε₁ rises through zero with an ε₂ under 2, or under 5 if that zero is sharp. The strongest peak of energy loss can lie far higher. Over 8 eV ε₁ often grazes zero, so the plasmon can be many eV wide, and another zero could have counted. Its energy hasn't been tested against measurement."], "structure": {"cell": {"a": 4.065, "b": 12.343, "c": 3.922}, "sites": [["Hf", "2a", 0, 0, 0], ["Pd", "2c", 0.5, 0, 0.5], ["Pd", "4j", 0, 0.1627, 0.5], ["Au", "4i", 0, 0.3368, 0]], "relaxed_in": "r²SCAN", "starting_structure": "a guess, made by putting other elements into another crystal's structure, and relaxing or resizing it with learned potentials"}, "values": {"unscreened_plasma_energy_of_free_electrons_eV": 4.41, "least_unscreened_plasma_energy_over_polarisations_eV": 3.23, "polarisation_of_plasmon_and_onset": "along c", "lowest_plasmon_eV": 21.02, "interband_onset_eV": null, "reflectance_percent": {"450 nm": 52, "550 nm": 53, "633 nm": 54, "650 nm": 54}, "permittivity_at_633_nm": {"ε1": 4.5, "ε2": 23}, "dip_in_reflectance": {"wavelength_nm": 400, "reflectance_percent": 50}, "interband_ε2": {"0.5 eV": 22, "0.75 eV": 20, "1 eV": 22, "1.25 eV": 27, "1.5 eV": 25, "2 eV": 23, "3 eV": 17, "5 eV": 8.6}, "colour_CIELAB": {"L*": 78, "a*": 0, "b*": 0, "C*": 0}, "sunlight_absorbed_by_an_opaque_piece_percent": 45, "daylight_through_a_10_nm_film_percent": 20, "width_of_hyperbolic_range_eV": 0.0, "absorption_of_a_small_sphere_in_water_um2_per_um3": {"400 to 700 nm": 12, "700 to 1350 nm": 4.5}, "mean_interband_ε2_from_800_to_2500_nm": 23}, "ground_state": {"method": "r²SCAN", "program": "dft", "energy_above_hull_meV_per_atom": 0, "magnetic_order": "none"}, "notes_on_the_results": {"notes": ["The free electrons' plasma energy is 4.41 eV (4.5 along a, 3.2 along b and 5.3 along c). The plasmon is given for light polarised along c, where the crystal conducts best. That polarisation's ε₁ first rises through zero at 1.09 eV, but with an ε₂ of 22 that is too damped to count as a plasmon. The lowest zero that is sharp, or has little loss, is the plasmon at 21.02 eV.", "Up to 8 eV, the mean ε₂ of the transitions between bands has a local peak of 27 at 1.3 eV. For light polarised along c, the ε₂ of the transitions between bands is already over 1 at 0.3 eV, the lowest energy that is looked at, so no onset is given. A clear window, in which it stays under 1 just above the plasmon, is looked for only where the plasmon lies under 5 eV.", "At 633 nm, by axis, ε is −1.9 + 22i along a, 8.6 + 29i along b and 6.8 + 19i along c. Depending on the polarisation, it reflects 57% along a, 56% along b and 48% along c, a contrast of 9 points.", "The absorption of a small sphere of it in water has no strong, clear peak between 0.5 and 5 eV, but rises to 62 μm² per μm³ by 5 eV. The sphere's plasmon needs ε₁ near −3.5 and a small ε₂.", "From 1.44 eV to 2.33 eV, ε₁ is negative for one polarisation and positive for another, and that is the widest of several such stretches. But to count as hyperbolic it has to be larger in size than ε₂ in both, and no such range is 0.05 eV wide. Within that stretch it comes nearest at 1.92 eV, where ε is −2.0 + 23i along a, 9.5 + 29i along b and 6.6 + 19i along c."]}, "run_times": {"this_property": ["r²SCAN single point with independent-particle optics (6 atoms, 648 k-points, 324-point k-mesh for the optics, 110 bands, k·p interpolation between the k-points): 1.7 min on 4 vCPUs (AMD EPYC)."]}}